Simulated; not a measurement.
{"formula": "ScHf2Zn9", "space_group": "R-3m", "property": "electric field gradients and quadrupole couplings", "method": {"name": "r²SCAN", "program": "dft", "known_error": "In our tests on 74 crystals, none a known magnet or with a U, 83 quadrupole couplings lay typically 10% from the measured ones, but small ones can be far off, and in four salts with nearly degenerate d orbitals Fe's Mössbauer splittings were mostly 1.6 to 3 times too large."}, "notes": ["The gradients are for atoms at rest. Vzz is the tensor's principal value of largest size. A coupling is the size of eQVzz/h, for the isotope's tabulated quadrupole moment Q (Stone, IAEA, INDC(NDS)-0833, 2021). A site's number counts its element's sites in the structure's order.", "Spin–orbit coupling is left out, which can move the gradients at and beside Hf. In our tests it moved some heavy elements' by next to nothing, and Bi's in Bi₂Se₃ by over half.", "The gradients are those of the magnetic state, whose order, uneven filling of the orbitals or slight distortion can give a site a gradient or an asymmetry that the structure's symmetry forbids. Where it makes a site's atoms differ, the largest is given. An NQR line leaves out the hyperfine field of that order, which would split it.", "The remaining notes are on the crystal's structure and ground state.", "r²SCAN can give a metal moments that are too large, or that the real one lacks, and can choose the wrong order."], "caution": "Some of these results are doubtful; see the notes after them.", "values": {"sites": {"Sc": {"Vzz_1e21_V_per_m2": -0.57, "asymmetry": 0.0, "Vzz_axis": "along c", "isotope": "45Sc", "quadrupole_coupling_size_MHz": 3.02, "highest_NQR_line_MHz": 0.646}, "Hf": {"Vzz_1e21_V_per_m2": 8.51, "asymmetry": 0.0, "isotope": "177Hf", "quadrupole_coupling_size_MHz": 693, "highest_NQR_line_MHz": 149}, "Zn1": {"Vzz_1e21_V_per_m2": 3.2, "asymmetry": 0.0, "isotope": "67Zn", "quadrupole_coupling_size_MHz": 9.44, "highest_NQR_line_MHz": 2.83}, "Zn2": {"Vzz_1e21_V_per_m2": -2.62, "asymmetry": 0.0, "isotope": "67Zn", "quadrupole_coupling_size_MHz": 7.73, "highest_NQR_line_MHz": 2.32}, "Zn3": {"Vzz_1e21_V_per_m2": 2.03, "asymmetry": 0.19, "isotope": "67Zn", "quadrupole_coupling_size_MHz": 5.99, "highest_NQR_line_MHz": 1.79}}}, "structure": {"cell": {"a": 5.163, "c": 24.655}, "sites": [["Sc", "3a", 0, 0, 0], ["Hf", "6c", 0, 0, 0.1437], ["Zn", "3b", 0, 0, 0.5], ["Zn", "6c", 0, 0, 0.3349], ["Zn", "18h", 0.1632, 0.8368, 0.2488]], "relaxed_in": "r²SCAN", "starting_structure": "a calculated one from the Alexandria database"}, "ground_state": {"method": "r²SCAN", "program": "dft", "energy_above_hull_meV_per_atom": 3, "magnetic_order": "ferromagnetic"}, "notes_on_the_results": {"notes": ["At Sc, a coarser mesh of k-points changes the gradient by 7%.", "At Hf, Zn1, Zn2 and Zn3, a coarser mesh of k-points may change the gradient by up to a quarter, or by 0.04 × 10²¹ V/m² where it is small."]}, "run_times": {"this_property": ["r²SCAN single point with electric field gradients, 2 runs (12 atoms, spin-polarised): 34 s (500 k-points) and 73 s (1,323 k-points) on 16 vCPUs (AMD EPYC)."]}}